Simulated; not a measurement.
{"formula": "IrPdZnAl", "space_group": "P4mm", "property": "orbital make-up of the electronic states", "method": {"name": "r²SCAN, with Löwdin's projections of the states", "program": "our DFT code", "known_error": "In our tests on 61 crystals, our DFT code and VASP agreed within 0.05 eV on a centre and 1 point on a share nine times in ten, but another choice of orbitals often changes a share by 10 to 60% of itself, and typically moves a centre by 0.1 eV, or by 0.3 for an early metal's d and 0.7 for a metal's p."}, "notes": ["Our DFT code projects the states on free atoms' orbitals, made orthogonal by Löwdin's method, and our own script averages over energy, so counts and shares are approximate.", "A shell's centre is the mean energy of the middle 80% of its filled states, over all its element's atoms, and its marks are the means around their 10% and 90% points. Its count includes its share of the bonds, so a formally empty shell has one too.", "In our tests against measurement (in arXiv:1505.05245 and arXiv:2007.11150), r²SCAN put the d states of Zn and Cd 1.6 to 3.2 eV too high.", "Energies are from the Fermi level, and states are counted down to −12 eV, or −17 for Zn 3d and Al 3p. A shell may have gaps between its marks, so its centre is a mean and needn't be a level. Weight in a distant band can pull a mark far out, and the centre too.", "Densities of states are of both spins, and are converged to about 5%, except beside narrow peaks and in dips. Those at the Fermi level are averaged over about 0.1 eV, so beside a steep edge they take in its tail.", "The rest of the states lies in shells that aren't named, such as most elements' outer s, or in no orbital, as between the atoms. Most metals' empty p shells aren't projected on, so their neighbours' counts and shares take in part of that weight.", "These states are calculated without spin–orbit coupling, which would split Ir 5d."], "structure": {"cell": {"a": 3.023, "c": 5.999}, "sites": [["Ir", "1a", 0, 0, 0], ["Pd", "1a", 0, 0, 0.4883], ["Zn", "1b", 0.5, 0.5, 0.7442], ["Al", "1b", 0.5, 0.5, 0.2329]], "relaxed_in": "r²SCAN", "starting_structure": "a calculated one from the Alexandria database"}, "values": {"filled_shells": {"Ir 5d": {"electrons_per_atom": 8.3, "centre_eV": -3.36, "lower_mark_eV": -6.3, "upper_mark_eV": -1.6}, "Pd 4d": {"electrons_per_atom": 9.4, "centre_eV": -3.93, "lower_mark_eV": -6.1, "upper_mark_eV": -2.3}, "Zn 3d": {"electrons_per_atom": 10.0, "centre_eV": -7.62, "lower_mark_eV": -8.0, "upper_mark_eV": -6.4}, "Al 3p": {"electrons_per_atom": 2.3, "centre_eV": -4.85, "lower_mark_eV": -8.5, "upper_mark_eV": -1.3}}, "states_at_the_fermi_level_per_eV_per_atom": 0.21, "mean_states_per_eV_per_atom_in_ranges_from_the_fermi_level": {"−1.5 to 0 eV": 0.25, "−0.3 to 0 eV": 0.19, "0 to 0.3 eV": 0.28, "0 to 1.5 eV": 0.34}, "shares_at_the_fermi_level_percent": {"Al 3p": 23, "Ir 5d": 22, "Pd 4d": 20, "Zn 3d": 1, "the rest": 34}, "states_at_the_fermi_level_per_eV_per_atom_of_its_element": {"Ir 5d": 0.19, "Pd 4d": 0.17, "Zn 3d": 0.008, "Al 3p": 0.19}}, "ground_state": {"method": "r²SCAN", "program": "our DFT code", "energy_above_hull_meV_per_atom": 76, "magnetic_order": "none"}, "notes_on_the_results": {"notes": ["Within 1.5 eV of the Fermi level the density of states, per eV and atom and averaged over about 0.1 eV, is highest (0.56) at the lower end of that range. Within 1.5 eV of the Fermi level it is lowest (0.18) at −0.45 eV."]}, "run_times": {"this_property": ["Our DFT code, r²SCAN single point with density of states (4 atoms, 864 k-points, 5,324-point k-mesh for the density of states): 38 s on 4 vCPUs (AMD EPYC)."]}}